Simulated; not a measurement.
{"property": "capture of carriers at a defect's level", "host": "Hf₀.₅Zr₀.₅O₂ in hafnia's polar orthorhombic form, with Hf and Zr in alternate (001) planes", "formula": "HfZrO4", "space_group": "Pc", "defect": "Sc on a site of Hf next to a vacancy of O", "symbol": "Sc_Hf–v_O", "level": "(-2/-3)", "lies_on": "site 2 of O's 4 kinds (2 Hf and 1 Zr at a mean 2.11 Å in the crystal)", "method": "Every value is calculated by DFT, and not measured, in our plane-wave PAW DFT code. Each is under its method's name: the screened hybrid HSE06; DD-r²SCAN, which is r²SCAN with a share of 1/ε∞ = 0.205 of unscreened exact exchange; the middle-range hybrid HISS; or plain r²SCAN, whose gap is too narrow. The cell has 144 sites, on r²SCAN's lattice, with one mean-value k-point and smooth cutoffs centred on 510 eV (HSE06 and HISS) and 540 eV (DD-r²SCAN and r²SCAN). Each charge's start came from a search of many sites, shapes and spins in r²SCAN and HSE06, on an earlier build. HSE06 relaxed those starts. To find two states that a downhill path joins, one charge's structure is then given the other charge and relaxed. Each method relaxed both states at those spins, and followed each along the line through the minima, with closed shells kept unpolarised. Lower electronic states were searched for at both minima's structures, and not at the other points. The points take a looser SCF tolerance than the default, which moved a test's energy by under 0.2 meV. Where the carrier leaves its orbital on the defect, the difference of the two curves is extended as a straight line. Levels have Kumagai and Oba's correction (Phys. Rev. B 89, 195205), and count from that method's own band edges. The ions beyond the cell are added, as a second vibration that a point charge displaces, to the relaxation energies, Huang–Rhys factors, light, barriers and cross-sections. Cross-sections follow Alkauskas, Yan and Van de Walle (Phys. Rev. B 90, 075202), on each method's anharmonic curves. All take HSE06's electron–phonon coupling with the bands within 26 meV of the edge, uncorrected for the cell's charge, and a point charge's Sommerfeld factor at HSE06's harmonic mean mass. That analysis is by our own code. There is no spin–orbit coupling, dispersion term, vibrational entropy or narrowing of the gap by vibrations.", "lab_check": {"result": "This kind missed most of the marks that were set before it was compared with measurements. Only its levels passed. The figures are HSE06's, mostly for Si, Ge and GaN, and no gate oxide or silicon nitride was checked.", "levels": "Passed in HSE06 and DD-r²SCAN, and missed in the other two. 55 of 57 were found, and missed by 0.13 eV on average (10% of the gap), and by up to 0.67. DD-r²SCAN's missed by 0.13, HISS's by 0.18 and r²SCAN's by 0.28. Differences within a host missed by 0.14 eV, which is 90% of their mean size, though those over 0.2 eV had the right sign in 93% of pairs. The only three in oxides (Ga₂O₃ and ZnO) were all about 0.4 eV too shallow (34 to 71% of their depth). HSE06's gaps of GaN and AlN are 8% too narrow, and the other hybrids' 5 to 16% too wide. Oxides' gaps may be further off.", "relaxation_energies": "Missed. 20 were too large by 0.17 eV on average (53% of the measured mean), as an offset and not a factor, and the other hybrids' were larger still. In GaN about 0.07 eV of that comes from how the measured ones are defined. Changes within a host were good to 28%, and those over 0.1 eV had the right sign in 96% of pairs. Ten phonon energies were 37% too low, largely as they leave out the ions beyond the cell.", "light": "Missed. All 16 energies were too low, by 0.45 eV on average (17%; DD-r²SCAN's missed by 12% and HISS's by 11%) and by up to 1.3 in ZnO, though changes over 0.2 eV within a host all had the right sign. Ten widths in GaN were within 11% on average, but their order was unreliable.", "cross_sections": "Missed badly. 30 of 44 got a value. The 16 that release under three times their relaxation energy were off by a median factor of 10, and by up to 10⁵. The other 14 were off by a median factor of about 6,000, and by up to 10¹⁰ or more, nearly all too low, as were all 7 at attractive centres.", "barriers": "Missed. The cross-sections' own had a value for only 11, which missed by 0.02 eV on average, or as much as their size. Of the 16 classical barriers on the curves, 8 were under 0.1 eV, and the rest were 0.12 to 2.3 eV. So a high barrier or a small cross-section here doesn't show that the real capture is slow."}, "known_error": "A random sample, of 69 levels of 25 defects, was repeated in HSE06 in a cell about twice as large, at one k-point. In gaps over 2 eV the levels moved by 0.3% of the gap on average, the relaxation energies by 1.5% of their mean and the barriers by 5% of theirs. In narrower gaps those were 1.3%, 7% and 27%, the last mostly in a few cases. Cross-sections typically moved under twofold, but at worst by over 10⁵ (in Ge). By the later, fuller set of those repeats, about one in nine distances between the minima, and one in seven Huang–Rhys factors, moved by 10% or more. Searching 26 crossings in all coordinates changed their barriers by about 20% of their mean, and lowered 5 by over 0.1 eV. In a small cell, VASP's HSE06 repeated 172 sums of the two relaxation energies to 0.3% of their mean in the wider gaps, and to 0.5% in the narrower. In one more it ended in another electronic state, and was 55% higher. A barrier that rests on an extended curve is rough. Searching 61 defects again, with three times the random moves, found a lower state at 7 of their 183 stable charges (4%).", "definitions": "Q is the mass-weighted distance along the straight line from the higher charge's minimum (x = 0) to the lower's (x = 1). A charge's relaxation energy is its energy at the other's structure above its own minimum. Its phonon energy is from the cell's curvature along Q about that minimum, and its Huang–Rhys factor counts the phonons in its relaxation. A barrier on the curves is the least classical energy at which the two states meet, with the carrier at its band's edge. Tunnelling or a crossing off the line can make a real activation energy far lower, and a repulsive centre's field adds to it. Marcus's is (released − λ)²/4λ, for the mean relaxation energy λ, where the two are within twofold. A capture is inverted if it releases more than the final charge's relaxation energy. Light's energies are vertical ones, between the level and that band's edge. They're given where they lie in the gap and both charges keep the carrier on the defect, and don't show that it glows. A width is at half height, for a Gaussian. It takes one vibration along the line for all those in the cell, and so is narrower than they would give wherever soft and stiff ones both take part. A cross-section is for direct capture by many phonons alone, into one final structure, and is the coefficient over √(3kT/m), with the density-of-states mass. It leaves out capture through excited or hydrogen-like states, other vibrations, Auger capture and light, so a real one can be far larger. The carrier is taken to be in its band, though many oxides trap holes by themselves. A host's atom between the sites, with an empty site beside it, has sometimes just swung aside by about 1 Å, with its bonds whole. A small v is a vacancy.", "notes_with_values_in_HSE06_unless_they_name_another_method": ["In this host HSE06 traps a hole with no defect, about 0.35 eV from its band's edge. So a defect binds one only by as much as its level is deeper than that.", "Some of these results are doubtful; see the notes after them."], "band_gap_eV": {"HSE06": 5.62, "DD-r²SCAN": 6.33, "HISS": 6.49, "r²SCAN": 4.47}, "level_above_valence_band_eV": {"HSE06": 5.14, "DD-r²SCAN": 5.6, "HISS": 5.9, "r²SCAN": 4.37}, "distance_between_the_minima_u½Å": {"HSE06": 4.88, "DD-r²SCAN": 4.98, "HISS": 4.93, "r²SCAN": 4.9}, "longest_move_of_an_atom_Å": {"HSE06": 0.48, "DD-r²SCAN": 0.5, "HISS": 0.49, "r²SCAN": 0.5}, "part_of_each_relaxation_energy_from_ions_beyond_the_cell_eV": 0.29, "states": [{"charge": -2, "net_spin_μB": 1, "structure_in_HSE06": "One Sc lies on a 7-fold site of Hf, with 6 O at 2.13 to 2.34 Å. A 3-fold site of O is empty, 2.00 Å from the Sc.", "relaxation_energy_eV": {"HSE06": 0.91, "DD-r²SCAN": 0.93, "HISS": 0.96, "r²SCAN": 0.88}, "phonon_energy_meV": {"HSE06": 20, "DD-r²SCAN": 20, "HISS": 20, "r²SCAN": 20}, "Huang_Rhys_factor": {"HSE06": 35.0, "DD-r²SCAN": 35.0, "HISS": 36.0, "r²SCAN": 33.0}}, {"charge": -3, "net_spin_μB": 0, "structure_in_HSE06": "One Sc lies on a 7-fold site of Hf, with 6 O at 2.13 to 2.30 Å. A 3-fold site of O is empty, 2.07 Å from the Sc. Of the host's other atoms, these have drawn together: Hf–O from 3.28 to 2.62 Å.", "relaxation_is_a_rough_one_from_an_extended_curve_in": "r²SCAN", "relaxation_energy_eV": {"HSE06": 0.83, "DD-r²SCAN": 0.85, "HISS": 0.91, "r²SCAN": 0.69}, "phonon_energy_meV": {"HSE06": 23, "DD-r²SCAN": 24, "HISS": 25, "r²SCAN": 22}, "Huang_Rhys_factor": {"HSE06": 27.0, "DD-r²SCAN": 27.0, "HISS": 29.0, "r²SCAN": 22.0}}], "electron_capture": {"reaction": "Sc_Hf–v_O(-2) + e⁻ → Sc_Hf–v_O(-3)", "centre": "repulsive", "energy_released_eV": {"HSE06": 0.48, "DD-r²SCAN": 0.73, "HISS": 0.59, "r²SCAN": 0.1}, "barrier_on_the_curves_eV": {"HSE06": 0.08, "DD-r²SCAN": 0.01, "HISS": 0.06}, "Marcus's_barrier_eV": {"HSE06": 0.04, "DD-r²SCAN": 0.01, "HISS": 0.03, "r²SCAN": 0.15}, "absorbed_light_that_frees_the_carrier_eV": {"HSE06": 1.39, "DD-r²SCAN": 1.66, "HISS": 1.55, "r²SCAN": 0.99}, "doubts_on_the_cross_section": "With the coupling at Sc_Hf–v_O(-2) instead, HSE06 gives 3.5e-19 cm².", "direct_multiphonon_cross_section_at_300_K_cm²": {"HSE06": 1.2e-17, "DD-r²SCAN": 1.1e-16, "HISS": 2.2e-17, "r²SCAN": 3.9e-20}, "its_range_among_the_hybrids_in_decades": 1.0, "in_HSE06": {"coupling_eV_per_u½Å": 0.056, "coupling_taken_at": "Sc_Hf–v_O(-3)", "Sommerfeld_factor_at_300_K": 0.0004, "coefficient_at_300_K_cm³_per_s": 1.1e-10, "cross_section_cm²": {"150 K": 6.1e-19, "450 K": 5.5e-17}, "its_activation_energy_near_300_K_eV": 0.1}}, "hole_capture": {"reaction": "Sc_Hf–v_O(-3) + h⁺ → Sc_Hf–v_O(-2)", "centre": "attractive", "energy_released_eV": {"HSE06": 5.14, "DD-r²SCAN": 5.6, "HISS": 5.9, "r²SCAN": 4.37}, "barrier_rests_on_an_extended_curve_in": "HSE06, DD-r²SCAN, HISS and r²SCAN", "barrier_on_the_curves_eV": {"HSE06": "over 2.5", "DD-r²SCAN": "over 2.5", "HISS": "over 2.5", "r²SCAN": "over 2.5"}, "Marcus's_barrier_eV": {"HSE06": "over 2.5", "DD-r²SCAN": "over 2.5", "HISS": "over 2.5", "r²SCAN": "over 2.5"}, "emitted_light_eV": {"HSE06": 4.23, "DD-r²SCAN": 4.67, "HISS": 4.94, "r²SCAN": 3.48}, "its_width_at_0_K_eV": {"HSE06": 0.42, "DD-r²SCAN": 0.42, "HISS": 0.43, "r²SCAN": 0.42}, "doubts_on_the_cross_section": "In HSE06 the capture releases over three times its relaxation energy, where one vibration gives far too little, and other routes usually take over. An attractive centre often captures much faster through its hydrogen-like states.", "direct_multiphonon_cross_section_at_300_K_cm²": {"HSE06": "under 1e-24", "DD-r²SCAN": "under 1e-24", "HISS": "under 1e-24", "r²SCAN": "under 1e-24"}, "in_HSE06": {"coupling_eV_per_u½Å": 0.013, "coupling_taken_at": "Sc_Hf–v_O(-2)", "Sommerfeld_factor_at_300_K": 27.0}}, "agreement_between_methods": {"the_level_lies": {"in the gap's upper half": "HSE06, DD-r²SCAN, HISS and r²SCAN"}, "the_lower_barrier_on_the_curves_is": {"the electron's": "HSE06, DD-r²SCAN, HISS and r²SCAN"}, "the_electron's_capture_is": {"not inverted": "HSE06, DD-r²SCAN, HISS and r²SCAN"}, "the_hole's_capture_is": {"inverted": "HSE06, DD-r²SCAN, HISS and r²SCAN"}, "range_of_λ_among_the_hybrids_as_percent_of_its_mean": 7}, "atoms_in_HSE06": {"orbital_that_takes_the_carrier": "By Löwdin's projections at x = 0.4 and one k-point, which can make like atoms differ, it has 22% on Hf1 (mostly d), 15% on Zr1 (mostly d), 14% on Zr3 (mostly d), 9% on Zr2 (mostly d) and 7% on Sc1 (mostly d), and 6% on the half of the atoms that is furthest from the defect.", "bonds_and_near_distances_that_change_most_Å_from_-2_to_-3": ["Hf3–O9 3.217 → 2.616", "Zr2–O12 2.245 → 2.535", "O11–Zr1 2.435 → 2.692", "Zr2–O10 2.329 → 2.582", "Zr1–Hf1 3.364 → 3.124", "Hf2–O7 2.252 → 2.126", "O5–Sc1 2.279 → 2.197", "Hf1–Sc1 3.660 → 3.735"], "shortest_distances_between_a_vacancy's_neighbours_Å": ["Zr–Hf 3.36 → 3.12 (3.43 in the perfect crystal)", "Zr–Sc 3.63 → 3.62 (3.72 in the perfect crystal)", "Hf–Sc 3.66 → 3.73 (3.77 in the perfect crystal)"], "columns": "atom | place at x = 0, in Å from the defect's middle | move to x = 1, in Å | moments at x = 0 and 1, in μB | Bader charges likewise", "nearest_atoms": ["Sc1 | 0.44 -0.81 0.37 | 0.03 -0.07 0.02 | 0.07 0.00 | 2.02 2.05", "Zr1 | 0.07 1.76 -2.17 | -0.15 -0.04 0.10 | 0.09 0.00 | 2.03 1.71", "Hf1 | -2.11 1.81 0.39 | 0.01 0.01 -0.08 | 0.17 0.00 | 2.24 2.02", "O1 | 2.11 0.21 -0.45 | 0.04 -0.04 0.06 | 0.00 0.00 | -1.40 -1.40", "O2 | 0.99 0.10 2.22 | 0.00 0.02 0.00 | 0.02 0.00 | -1.38 -1.38", "O3 | -0.97 -1.86 1.62 | 0.01 -0.01 0.00 | 0.00 0.00 | -1.39 -1.39", "O4 | 1.53 -2.25 -0.94 | 0.01 -0.01 0.01 | 0.00 0.00 | -1.39 -1.40", "O5 | 1.71 -2.25 1.61 | 0.00 0.01 -0.01 | 0.00 0.00 | -1.38 -1.38", "O6 | -1.16 -1.94 -0.92 | 0.04 0.07 0.00 | 0.01 0.00 | -1.40 -1.41", "O7 | -1.13 3.14 -0.92 | 0.04 0.17 0.04 | 0.01 0.00 | -1.43 -1.44", "O8 | -3.05 0.14 -0.31 | -0.04 -0.04 0.17 | 0.01 0.00 | -1.41 -1.39", "O9 | -1.65 0.84 -3.03 | 0.22 -0.28 -0.34 | 0.02 0.00 | -1.39 -1.39", "Zr2 | -2.42 -0.79 -2.10 | 0.03 0.19 0.13 | 0.09 0.00 | 2.64 2.39", "Zr3 | 0.10 1.81 2.79 | -0.01 0.00 0.02 | 0.23 0.00 | 2.54 2.65", "Hf2 | 0.45 4.14 0.33 | 0.01 -0.03 -0.01 | 0.03 0.00 | 2.76 2.74", "O10 | -0.88 -1.87 -3.47 | 0.04 -0.12 -0.02 | 0.00 0.00 | -1.39 -1.37", "O11 | 1.76 2.87 -3.52 | 0.04 0.05 -0.05 | 0.00 0.00 | -1.38 -1.37", "Hf3 | 0.46 -0.87 -4.75 | -0.07 0.08 0.09 | 0.00 0.00 | 2.77 2.78", "O12 | -3.52 -2.20 -3.45 | -0.06 -0.04 -0.04 | 0.00 0.00 | -1.40 -1.40"]}, "curves_in_HSE06": {"columns": "x | Q in u½Å | the cell's energy in eV above its own minimum, of Sc_Hf–v_O(-2) | of Sc_Hf–v_O(-3). Brackets mark a point that the curve leaves out, as one charge's electrons are changing their state there or before it, and a dash one that wasn't obtained.", "points": ["-1.10 | -5.38 | 2.625 | (3.392)", "-0.85 | -4.16 | 1.425 | (2.173)", "-0.60 | -2.93 | 0.625 | (1.341)", "-0.42 | -2.05 | 0.274 | 0.960", "0.00 | 0.00 | 0.000 | 0.547", "0.20 | 0.98 | 0.036 | 0.447", "0.40 | 1.95 | 0.115 | 0.328", "0.60 | 2.93 | 0.220 | 0.184", "0.80 | 3.90 | 0.377 | 0.055", "1.00 | 4.88 | 0.624 | 0.000", "1.33 | 6.50 | 1.325 | 0.205", "1.56 | 7.59 | 2.070 | 0.626", "1.80 | 8.80 | 3.223 | 1.429", "2.05 | 9.98 | (4.779) | 2.644"]}, "host_crystal": {"primitive_cell_Å": ["0.0000 5.0511 0.0000", "-0.0077 0.0000 5.0781", "5.2654 0.0000 -0.0080"], "supercell_matrix": [[-2, 1, -1], [1, -2, -1], [-1, -2, 1]], "nearest_image_Å": 12.5, "means_over_directions_in_r²SCAN": {"optical_permittivity": 4.88, "static_permittivity": 23.6, "mean_longitudinal_optical_phonon_meV": 83}, "masses_of_one_band_and_valley_in_HSE06": {"electron": {"density_of_states": 1.8, "harmonic_mean": 1.8}, "hole": {"density_of_states": 2.5, "harmonic_mean": 1.7}}}, "notes_on_the_results": {"notes_with_values_in_HSE06_unless_they_name_another_method": ["This Sc_Hf–v_O(-2) lies 0.23 eV above the lowest that was found at that charge, which lies on site 3 of O's 4 kinds (2 Hf and 2 Zr at a mean 2.19 Å in the crystal). The level between the two charges' lowest states, which needs a change of site, is at 5.37 eV from the valence band's edge.", "In the search for starts this pair at -2 and -3 lay above its separated parts at every Fermi level, so there it isn't bound, and would last only while they can't move."]}, "run_times": ["HSE06 relaxation and search for lower electronic states in our DFT code, 4 runs (143 atoms): 35 to 72 s each on one H100.", "HSE06 in our DFT code: both charges' relaxations, the points of both curves, and the searches for lower electronic states (143 atoms): 248 s on one H100.", "HSE06 relaxation of the perfect supercell, and band edges in the primitive cell, in our DFT code (144 atoms): 24 s on one H200.", "HSE06 electron–phonon couplings with the band edges in our DFT code (143 atoms): 146 s on one H100.", "DD-r²SCAN in our DFT code: both charges' relaxations, the points of both curves, and the searches for lower electronic states (143 atoms): 353 s on one H100.", "DD-r²SCAN relaxation of the perfect supercell, and band edges in the primitive cell, in our DFT code (144 atoms): 24 s on one H200.", "HISS in our DFT code: both charges' relaxations, the points of both curves, and the searches for lower electronic states (143 atoms): 324 s on one H100.", "HISS relaxation of the perfect supercell, and band edges in the primitive cell, in our DFT code (144 atoms): 34 s on one H200.", "r²SCAN in our DFT code: both charges' relaxations, the points of both curves, and the searches for lower electronic states (143 atoms): 1,545 s on 32 vCPUs (AMD EPYC 9755).", "r²SCAN relaxation of the perfect supercell, and band edges in the primitive cell, in our DFT code (144 atoms): 17 s on 32 vCPUs (AMD EPYC)."]}